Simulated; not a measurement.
{"formula": "HfMnFeAl", "space_group": "F-43m", "property": "magnetic ground state among collinear orders", "method": {"name": "r²SCAN", "program": "dft", "known_error": "On metals of V to Ni other than oxides and halides in our tests, it told rightly whether a magnet has a net moment or is an antiferromagnet in 82 of 96, made strong magnets' net moments 14% too large on average, and gave moments to 13 of 22 that have no magnetic order. Its competing phases and elements may have used any of our builds. Put on one zero, their energies agreed within 0.13 meV per atom in nine of ten, but about one magnetic run in fifty ended in another state."}, "notes": ["The moments are spins alone, and a site's is that within a sphere whose radius is about 0.4 of its atom's shortest bond.", "The values with spin–orbit coupling rest on a further run, with no atom moved and the spins started along c. All the others leave it out.", "The polarisation is averaged over about 0.1 eV.", "Moments that are too large can reverse the polarisation's sign, as they do in iron.", "r²SCAN puts the magnetic metals Cr, Fe and Co too low in energy beside many of their compounds, so one that has been made can seem unstable, most of all where that element is among its competing phases.", "In our tests r²SCAN made most magnetic metals' net moments too large, a few by over half. A weak moment can be several times too large, and even a large one may not be real."], "caution": "Some of these results are doubtful; see the notes after them.", "structure": {"cell": {"a": 6.2}, "sites": [["Hf", "4a", 0, 0, 0], ["Mn", "4c", 0.25, 0.25, 0.25], ["Fe", "4d", 0.75, 0.75, 0.75], ["Al", "4b", 0.5, 0.5, 0.5]], "relaxed_in": "r²SCAN", "starting_structure": "a calculated one from the Open Quantum Materials Database"}, "values": {"magnetic_order": "ferrimagnetic", "kind_of_order_is_decided_in_this_method": true, "net_moment_μB_per_formula_unit": 4.03, "magnetisation_T": 0.79, "site_moments_μB": {"Hf": -0.32, "Mn": [3.46, 3.34], "Fe": [2.23, -1.18], "Al": -0.07}, "spin_polarisation_at_fermi_level_percent": 48, "with_spin_orbit": {"sizes_of_spin_moments_μB": {"Hf": 0.32, "Mn": {"from": 3.34, "to": 3.47}, "Fe": {"from": 1.18, "to": 2.26}}, "net_spin_moment_μB_per_formula_unit": 4.07}, "without_it_on_the_same_k_points": {"sizes_of_spin_moments_μB": {"Hf": 0.32, "Mn": {"from": 3.34, "to": 3.48}, "Fe": {"from": 1.18, "to": 2.26}}, "net_spin_moment_μB_per_formula_unit": 4.07}, "list_of_orders": [{"order": "parallel spins on Mn and Fe with the smaller Fe opposed", "energy_meV_per_magnetic_atom": -31}, {"order": "parallel spins", "energy_meV_per_magnetic_atom": 0}, {"order": "spins opposed in 1/6 of the Fe–Mn pairs at 3.10 Å and 1/3 of the Mn–Mn pairs at 4.39 Å", "energy_meV_per_magnetic_atom": 13.1}]}, "ground_state": {"method": "r²SCAN", "program": "dft", "energy_above_hull_meV_per_atom": 100}, "notes_on_the_results": {"notes": ["By their coarse meshes of k-points, the list's energies can be several meV off.", "Spins are opposed in 1/4 of the Fe–Mn pairs at 3.10 Å and in half of the Fe–Fe pairs at 4.38 Å.", "This is the lowest state found from 15 collinear starts. The list's distances and energies, per Mn or Fe atom, are from rougher runs with fewer k-points, on the structure relaxed from parallel spins. With the two compared states relaxed and with the full k-points, the best other state of short period whose large spins aren't parallel (spins opposed in 1/3 of the Fe–Mn pairs at 3.10 Å and 2/3 of Mn–Mn at 4.39 Å) lies 56 meV per Mn or Fe atom higher. An order that turns over less often, as with two layers up and two down, or unevenly, as with one spin in four, lies closer to parallel spins, at +40 meV per Mn or Fe atom with the full k-points, but isn't counted as the best other state. The list leaves out further states, from +25 up.", "In its magnetic order, a distortion shifts atoms by up to 0.01 Å, which is averaged out in the structure that is given.", "The minority spin has a gap of 0.19 eV, with the Fermi level within 0.05 eV of its lower edge."]}}